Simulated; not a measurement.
{"material": "amorphous Al₂Ti₂O₇ on SiGe₃", "family": "amorphous insulators on silicon, germanium and other cubic channels", "design": {"channel": "SiGe3", "host": "Al", "guest": "Ti", "share": 0.5, "nitrogen": 0}, "what": "one periodic stack of amorphous Al₂Ti₂O₇ and SiGe₃(001), with two interfaces", "formula": "Al24Ti24Ge64O100Si24", "method": "A stack is periodic, with two abrupt interfaces on SiGe₃(001), and has no native oxide, interlayer, hydrogen or fixed charge. The insulator has just enough extra anions to take the electrons of the faces' cut bonds. The channel is an unstrained, ordered cell of eight atoms, and not a random alloy. The insulator was melted and quenched between the faces by the learned potential PET-MAD, with every mass set to 25 u, under restraints that keep the channel whole, its back bonds free of anions, the anions apart and the film unpolarised. Then r²SCAN relaxed it for up to about eight steps at one k-point, with the channel's inner planes held, and lined up the two sides by the potentials at their atoms. The insulator's edges are medians over 6 cells of the glass alone, which PET-MAD quenched and r²SCAN relaxed. They are from PBE0 with 1/ε∞ of exact exchange, in one snapshot of PET-MAD's zero-point and 300 K vibrations. The channel's edges are HSE06's at r²SCAN's lattice, with the valence edge raised as spin–orbit coupling raises r²SCAN's. The code is our DFT code, but for the channel's lattice and spin–orbit shift and the glass's ε∞, which are VASP's.", "check_against_measurements": {"summary": "This method failed its check, against internal photoemission from one group on 12 channels and photoemission from seven groups on silicon. Between channels, a change in the insulator's conduction edge over the channel's valence edge was 0.68 eV off (root mean square), where 0.5 was allowed and predicting no change gives 0.70. A change of insulator was 0.69 eV off for electrons, against 0.64, and 0.87 for holes, against 0.92. Without silica, both were about twice as far off as predicting no change. Against internal photoemission, the conduction edges of insulators other than silica lay 0.5 eV too low on silicon, on average, and 0.5 eV too high on germanium. Barriers for holes were 0.7 eV too high on average, and Al₂O₃'s and HfO₂'s on silicon 0.9 to 2.3 eV too high. Nine of the alloy channels weren't compared, SiGe among them. The channel's gap, which the barrier for electrons subtracts, is unchecked, as are the density, the permittivity and the bonds.", "properties": {}}, "caveats": ["The potential feels no long-range field, and it sets where the ions near the interface end up, and so the interface's dipole. Melting eight pairs again in r²SCAN moved their mean barriers by up to 0.7 eV, and the standard errors leave that out.", "A stack has a gap if r²SCAN gives it over 0.3 eV at its one k-point. The others are averaged in, and the mean is unsound if they are the majority.", "By our own rule, a cell is partly crystallised if its cations' strongest Bragg peak is over half a perfect crystal's. Glassy ones have 0.15 to 0.4 of it, and some lie between.", "The hybrid's gaps of these glasses can miss those of real films by about 2 eV either way. Silica's is 9.9 eV against a measured 8.9 (Afanas'ev and Stesmans, 2000)."], "this_stack": {"electron_barrier_ev": 1.544, "hole_barrier_ev": 3.209, "r2scan_gap_at_one_k_point_ev": 0.481}, "mean_of_all_stacks": {"electron_barrier_ev": 1.042, "hole_barrier_ev": 3.712, "percent_with_a_gap": 100.0}, "partly_crystallised": false, "strongest_bragg_peak_of_the_cations": 0.377, "mean_atom_of_the_channel_faces": {"bonds_to_insulator_anions": 1.938, "bonds_to_insulator_cations": 0.062, "bonds_along_the_face": 0.0, "share_with_under_four_bonds": 0.062}, "largest_force_left_ev_angstrom": 0.081, "quench_ps": 13.8, "structure_from_learned_potential": {"lattice_angstrom": [[11.229, 0.0, 0.0], [0.0, 11.229, 0.0], [0.0, 0.0, 31.527]], "sites_fractional": [["Ge", 0.0246, 0.0287, 0.4405], ["Ge", 0.2431, 0.2347, 0.4414], ["Ge", 0.9918, 0.4828, 0.4588], ["Ge", 0.2495, 0.7723, 0.4443], ["Ge", 0.4896, 0.9579, 0.4462], ["Ge", 0.7659, 0.2698, 0.4455], ["Ge", 0.5211, 0.5232, 0.444], ["Ge", 0.7341, 0.7304, 0.4384], ["Ge", 0.3822, 0.1125, 0.4017], ["Ge", 0.3642, 0.622, 0.4021], ["Ge", 0.8701, 0.1271, 0.3992], ["Ge", 0.8828, 0.6094, 0.402], ["Si", 0.1242, 0.3811, 0.4024], ["Si", 0.1255, 0.8837, 0.3966], ["Si", 0.6282, 0.3804, 0.4001], ["Si", 0.6245, 0.8689, 0.3958], ["Si", 0.2533, 0.001, 0.3552], ["Si", 0.246, 0.497, 0.3573], ["Si", 0.7475, 0.999, 0.3564], ["Si", 0.751, 0.4993, 0.3561], ["Ge", 0.0022, 0.2542, 0.3572], ["Ge", 0.9981, 0.7491, 0.3578], ["Ge", 0.5022, 0.2497, 0.3585], ["Ge", 0.4936, 0.7461, 0.3559], ["Ge", 0.1264, 0.1236, 0.3117], ["Ge", 0.3736, 0.3764, 0.3117], ["Ge", 0.1264, 0.6236, 0.3117], ["Ge", 0.3736, 0.8764, 0.3117], ["Ge", 0.6264, 0.1236, 0.3117], ["Ge", 0.8736, 0.3764, 0.3117], ["Ge", 0.6264, 0.6236, 0.3117], ["Ge", 0.8736, 0.8764, 0.3117], ["Ge", 0.0014, 0.9986, 0.2661], ["Ge", 0.2486, 0.2514, 0.2661], ["Ge", 0.0014, 0.4986, 0.2661], ["Ge", 0.2486, 0.7514, 0.2661], ["Ge", 0.5014, 0.9986, 0.2661], ["Ge", 0.7486, 0.2514, 0.2661], ["Ge", 0.5014, 0.4986, 0.2661], ["Ge", 0.7486, 0.7514, 0.2661], ["Ge", 0.3736, 0.1236, 0.2216], ["Ge", 0.3736, 0.6236, 0.2216], ["Ge", 0.8736, 0.1236, 0.2216], ["Ge", 0.8736, 0.6236, 0.2216], ["Si", 0.1264, 0.3764, 0.2216], ["Si", 0.1264, 0.8764, 0.2216], ["Si", 0.6264, 0.3764, 0.2216], ["Si", 0.6264, 0.8764, 0.2216], ["Si", 0.2486, 0.9986, 0.1781], ["Si", 0.2486, 0.4986, 0.1781], ["Si", 0.7486, 0.9986, 0.1781], ["Si", 0.7486, 0.4986, 0.1781], ["Ge", 0.0014, 0.2514, 0.1781], ["Ge", 0.0014, 0.7514, 0.1781], ["Ge", 0.5014, 0.2514, 0.1781], ["Ge", 0.5014, 0.7514, 0.1781], ["Ge", 0.1264, 0.1236, 0.1336], ["Ge", 0.3736, 0.3764, 0.1336], ["Ge", 0.1264, 0.6236, 0.1336], ["Ge", 0.3736, 0.8764, 0.1336], ["Ge", 0.6264, 0.1236, 0.1336], ["Ge", 0.8736, 0.3764, 0.1336], ["Ge", 0.6264, 0.6236, 0.1336], ["Ge", 0.8736, 0.8764, 0.1336], ["Ge", 0.9992, 0.9997, 0.087], ["Ge", 0.2543, 0.2466, 0.0902], ["Ge", 0.0031, 0.4974, 0.087], ["Ge", 0.2472, 0.7505, 0.0872], ["Ge", 0.5005, 0.0002, 0.0865], ["Ge", 0.7462, 0.2542, 0.0858], ["Ge", 0.5034, 0.4953, 0.0874], ["Ge", 0.7482, 0.7506, 0.0869], ["Ge", 0.369, 0.1217, 0.0427], ["Ge", 0.3614, 0.609, 0.0456], ["Ge", 0.8681, 0.1245, 0.042], ["Ge", 0.8671, 0.613, 0.0422], ["Si", 0.1375, 0.372, 0.0475], ["Si", 0.1321, 0.8823, 0.0427], ["Si", 0.6264, 0.3771, 0.0389], ["Si", 0.6233, 0.8777, 0.042], ["Si", 0.2308, 0.0219, 0.9967], ["Si", 0.2658, 0.4665, 0.9982], ["Si", 0.7589, 0.9861, 0.9981], ["Si", 0.7218, 0.5234, 0.9934], ["Ge", 0.029, 0.2326, 0.0054], ["Ge", 0.9852, 0.7637, 0.0046], ["Ge", 0.4781, 0.2633, 0.9981], ["Ge", 0.5017, 0.726, 0.0059], ["O", 0.1248, 0.1409, 0.4582], ["O", 0.6761, 0.3513, 0.828], ["O", 0.1448, 0.417, 0.7033], ["Al", 0.346, 0.8164, 0.7717], ["Ti", 0.5411, 0.1562, 0.7299], ["O", 0.8759, 0.8963, 0.9884], ["O", 0.5938, 0.9989, 0.5824], ["O", 0.6979, 0.2015, 0.8852], ["O", 0.456, 0.8288, 0.5682], ["O", 0.7642, 0.8323, 0.7024], ["Al", 0.9456, 0.3355, 0.7857], ["O", 0.2051, 0.04, 0.7432], ["Ti", 0.3769, 0.3581, 0.6271], ["O", 0.7863, 0.8115, 0.4801], ["Ti", 0.2152, 0.005, 0.5845], ["O", 0.8311, 0.9322, 0.7887], ["Al", 0.619, 0.1068, 0.9195], ["O", 0.8693, 0.4706, 0.8008], ["O", 0.1978, 0.9789, 0.8719], ["O", 0.1859, 0.5293, 0.9626], ["O", 0.6205, 0.8313, 0.8286], ["O", 0.4721, 0.4568, 0.6488], ["O", 0.8746, 0.2128, 0.8137], ["O", 0.5948, 0.5388, 0.5722], ["O", 0.2157, 0.7569, 0.915], ["Ti", 0.718, 0.5266, 0.607], ["O", 0.7997, 0.0095, 0.5412], ["O", 0.9182, 0.0131, 0.6702], ["Ti", 0.094, 0.7558, 0.5427], ["O", 0.8764, 0.3696, 0.4631], ["O", 0.195, 0.8377, 0.7897], ["O", 0.9873, 0.7351, 0.9487], ["O", 0.2118, 0.8212, 0.5788], ["O", 0.556, 0.9748, 0.496], ["O", 0.959, 0.7188, 0.8099], ["Ti", 0.177, 0.4613, 0.7557], ["O", 0.3184, 0.0088, 0.5402], ["Al", 0.5795, 0.7223, 0.7887], ["O", 0.9824, 0.9825, 0.49], ["O", 0.0901, 0.6102, 0.5679], ["O", 0.9485, 0.8053, 0.5472], ["O", 0.7333, 0.221, 0.5798], ["O", 0.2545, 0.0074, 0.6419], ["O", 0.8772, 0.5492, 0.6998], ["O", 0.7522, 0.5136, 0.9439], ["O", 0.1292, 0.6074, 0.7627], ["Ti", 0.8939, 0.9277, 0.7195], ["O", 0.2949, 0.9672, 0.9563], ["Al", 0.5599, 0.4578, 0.6977], ["O", 0.4986, 0.1537, 0.5426], ["O", 0.8421, 0.4428, 0.5834], ["O", 0.705, 0.7889, 0.5688], ["Ti", 0.6681, 0.1273, 0.5407], ["Al", 0.9354, 0.5784, 0.8386], ["O", 0.6222, 0.6249, 0.9996], ["Al", 0.47, 0.9831, 0.5432], ["O", 0.004, 0.8227, 0.7294], ["O", 0.3722, 0.8591, 0.4617], ["O", 0.0579, 0.5692, 0.872], ["Ti", 0.2709, 0.3159, 0.8348], ["Al", 0.1022, 0.2627, 0.5642], ["O", 0.7406, 0.7021, 0.7752], ["Al", 0.7965, 0.2865, 0.8565], ["O", 0.389, 0.9481, 0.8017], ["Al", 0.4275, 0.547, 0.7808], ["Al", 0.3594, 0.2242, 0.5382], ["O", 0.0968, 0.3611, 0.793], ["O", 0.9587, 0.2119, 0.5487], ["O", 0.538, 0.8109, 0.7434], ["Ti", 0.8728, 0.2926, 0.5969], ["O", 0.2986, 0.2507, 0.6619], ["Al", 0.075, 0.7503, 0.7724], ["Ti", 0.8012, 0.7874, 0.8162], ["O", 0.6228, 0.6351, 0.4601], ["O", 0.4274, 0.3022, 0.8541], ["O", 0.318, 0.4393, 0.7915], ["O", 0.0463, 0.3105, 0.6139], ["O", 0.6149, 0.6201, 0.6938], ["Al", 0.8039, 0.8499, 0.5323], ["O", 0.5492, 0.1677, 0.7892], ["Ti", 0.2039, 0.5015, 0.5697], ["Al", 0.9504, 0.0552, 0.5372], ["O", 0.1638, 0.7386, 0.4896], ["O", 0.7371, 0.7663, 0.9257], ["O", 0.4735, 0.469, 0.492], ["Ti", 0.8719, 0.8402, 0.929], ["Ti", 0.2176, 0.0148, 0.7989], ["O", 0.705, 0.2029, 0.4909], ["O", 0.0004, 0.141, 0.8957], ["Al", 0.498, 0.928, 0.8433], ["O", 0.4126, 0.0796, 0.7084], ["O", 0.0478, 0.0309, 0.8161], ["Ti", 0.5933, 0.8492, 0.6011], ["O", 0.9116, 0.3063, 0.7323], ["Al", 0.3435, 0.7354, 0.5878], ["O", 0.5314, 0.19, 0.9536], ["Al", 0.7069, 0.4696, 0.7921], ["Ti", 0.5585, 0.222, 0.8417], ["Ti", 0.1747, 0.6053, 0.9088], ["O", 0.9964, 0.3171, 0.9605], ["O", 0.926, 0.9086, 0.8809], ["O", 0.579, 0.5577, 0.7965], ["O", 0.6551, 0.0475, 0.7147], ["O", 0.2369, 0.1892, 0.5735], ["Ti", 0.8145, 0.4034, 0.6984], ["O", 0.9312, 0.0824, 0.7424], ["O", 0.3687, 0.3749, 0.9816], ["Al", 0.0471, 0.0096, 0.8716], ["O", 0.8553, 0.2685, 0.6569], ["Al", 0.6178, 0.8986, 0.707], ["O", 0.326, 0.7747, 0.7181], ["O", 0.1016, 0.1854, 0.6832], ["O", 0.4402, 0.7265, 0.9552], ["O", 0.5367, 0.2981, 0.7065], ["Al", 0.7127, 0.6216, 0.9052], ["O", 0.9096, 0.3717, 0.8773], ["O", 0.1281, 0.1186, 0.9849], ["O", 0.6958, 0.4348, 0.655], ["O", 0.177, 0.3274, 0.8813], ["O", 0.1496, 0.3895, 0.5361], ["O", 0.5648, 0.6157, 0.8893], ["O", 0.3797, 0.6907, 0.6388], ["O", 0.4145, 0.6963, 0.7988], ["Al", 0.4672, 0.4986, 0.545], ["O", 0.6944, 0.4298, 0.7376], ["O", 0.5545, 0.84, 0.6601], ["O", 0.4335, 0.5455, 0.7246], ["O", 0.063, 0.0176, 0.5732], ["O", 0.3421, 0.5975, 0.5573], ["O", 0.8014, 0.6386, 0.8593], ["Al", 0.2805, 0.8964, 0.9071], ["O", 0.4151, 0.8465, 0.8815], ["O", 0.3999, 0.3647, 0.5669], ["Al", 0.9097, 0.0675, 0.7961], ["Ti", 0.0295, 0.294, 0.9042], ["O", 0.7161, 0.0161, 0.9501], ["Ti", 0.765, 0.6681, 0.689], ["O", 0.5376, 0.0599, 0.8719], ["O", 0.2317, 0.4408, 0.6237], ["Ti", 0.2617, 0.0947, 0.6894], ["Ti", 0.4428, 0.7047, 0.6904], ["O", 0.3196, 0.2634, 0.4875], ["O", 0.3189, 0.5661, 0.8862], ["Ti", 0.946, 0.1621, 0.691], ["Al", 0.1496, 0.3267, 0.6583], ["O", 0.2593, 0.1715, 0.8138], ["Ti", 0.4278, 0.6828, 0.9001], ["O", 0.774, 0.6629, 0.6324]]}, "structure_after_r2scan": {"lattice_angstrom": [[11.229, 0.0, 0.0], [0.0, 11.229, 0.0], [0.0, 0.0, 31.527]], "sites_fractional": [["Ge", 0.0292, 0.0232, 0.4428], ["Ge", 0.2468, 0.2382, 0.4452], ["Ge", 0.9881, 0.4817, 0.4644], ["Ge", 0.2553, 0.7703, 0.445], ["Ge", 0.4924, 0.9552, 0.449], ["Ge", 0.7681, 0.2686, 0.4457], ["Ge", 0.5279, 0.5229, 0.4454], ["Ge", 0.7387, 0.7281, 0.4378], ["Ge", 0.3866, 0.1153, 0.4027], ["Ge", 0.369, 0.6202, 0.4035], ["Ge", 0.8714, 0.1211, 0.4016], ["Ge", 0.8911, 0.6047, 0.401], ["Si", 0.1231, 0.3866, 0.4032], ["Si", 0.1291, 0.8805, 0.398], ["Si", 0.6319, 0.3803, 0.4009], ["Si", 0.6244, 0.8681, 0.3959], ["Si", 0.2544, 0.002, 0.3567], ["Si", 0.2471, 0.4976, 0.3577], ["Si", 0.7477, 0.9991, 0.3567], ["Si", 0.7529, 0.5007, 0.3565], ["Ge", 0.003, 0.2536, 0.3591], ["Ge", 0.9998, 0.7499, 0.3576], ["Ge", 0.5046, 0.2516, 0.3584], ["Ge", 0.4931, 0.7459, 0.3564], ["Ge", 0.1264, 0.1236, 0.3117], ["Ge", 0.3736, 0.3764, 0.3117], ["Ge", 0.1264, 0.6236, 0.3117], ["Ge", 0.3736, 0.8764, 0.3117], ["Ge", 0.6264, 0.1236, 0.3117], ["Ge", 0.8736, 0.3764, 0.3117], ["Ge", 0.6264, 0.6236, 0.3117], ["Ge", 0.8736, 0.8764, 0.3117], ["Ge", 0.0014, 0.9986, 0.2661], ["Ge", 0.2486, 0.2514, 0.2661], ["Ge", 0.0014, 0.4986, 0.2661], ["Ge", 0.2486, 0.7514, 0.2661], ["Ge", 0.5014, 0.9986, 0.2661], ["Ge", 0.7486, 0.2514, 0.2661], ["Ge", 0.5014, 0.4986, 0.2661], ["Ge", 0.7486, 0.7514, 0.2661], ["Ge", 0.3736, 0.1236, 0.2216], ["Ge", 0.3736, 0.6236, 0.2216], ["Ge", 0.8736, 0.1236, 0.2216], ["Ge", 0.8736, 0.6236, 0.2216], ["Si", 0.1264, 0.3764, 0.2216], ["Si", 0.1264, 0.8764, 0.2216], ["Si", 0.6264, 0.3764, 0.2216], ["Si", 0.6264, 0.8764, 0.2216], ["Si", 0.2486, 0.9986, 0.1781], ["Si", 0.2486, 0.4986, 0.1781], ["Si", 0.7486, 0.9986, 0.1781], ["Si", 0.7486, 0.4986, 0.1781], ["Ge", 0.0014, 0.2514, 0.1781], ["Ge", 0.0014, 0.7514, 0.1781], ["Ge", 0.5014, 0.2514, 0.1781], ["Ge", 0.5014, 0.7514, 0.1781], ["Ge", 0.1264, 0.1236, 0.1336], ["Ge", 0.3736, 0.3764, 0.1336], ["Ge", 0.1264, 0.6236, 0.1336], ["Ge", 0.3736, 0.8764, 0.1336], ["Ge", 0.6264, 0.1236, 0.1336], ["Ge", 0.8736, 0.3764, 0.1336], ["Ge", 0.6264, 0.6236, 0.1336], ["Ge", 0.8736, 0.8764, 0.1336], ["Ge", 0.9963, 0.0019, 0.0878], ["Ge", 0.2533, 0.2476, 0.0902], ["Ge", 0.0022, 0.4992, 0.087], ["Ge", 0.2457, 0.7512, 0.0879], ["Ge", 0.498, 0.002, 0.0874], ["Ge", 0.7445, 0.2573, 0.087], ["Ge", 0.5011, 0.498, 0.0874], ["Ge", 0.7481, 0.7513, 0.0863], ["Ge", 0.3683, 0.1225, 0.0422], ["Ge", 0.3592, 0.6124, 0.0445], ["Ge", 0.8669, 0.1307, 0.0428], ["Ge", 0.8708, 0.6166, 0.0402], ["Si", 0.1369, 0.3744, 0.0472], ["Si", 0.1289, 0.8838, 0.0439], ["Si", 0.627, 0.3809, 0.0394], ["Si", 0.6188, 0.8806, 0.0422], ["Si", 0.2259, 0.0208, 0.9982], ["Si", 0.2665, 0.466, 0.9977], ["Si", 0.7562, 0.9917, 0.0009], ["Si", 0.7214, 0.5286, 0.9941], ["Ge", 0.0291, 0.2344, 0.0064], ["Ge", 0.9827, 0.7735, 0.0041], ["Ge", 0.4811, 0.2656, 0.9999], ["Ge", 0.5007, 0.7289, 0.0057], ["O", 0.1141, 0.1551, 0.4484], ["O", 0.6743, 0.3596, 0.8291], ["O", 0.1438, 0.4242, 0.705], ["Al", 0.3519, 0.8302, 0.7715], ["Ti", 0.5363, 0.1651, 0.7304], ["O", 0.8706, 0.9005, 0.9929], ["O", 0.616, 0.9839, 0.5854], ["O", 0.7012, 0.2072, 0.8856], ["O", 0.4693, 0.8224, 0.5709], ["O", 0.7545, 0.8432, 0.7044], ["Al", 0.9436, 0.3493, 0.7853], ["O", 0.2015, 0.0583, 0.7469], ["Ti", 0.3816, 0.3564, 0.63], ["O", 0.8057, 0.8201, 0.4744], ["Ti", 0.2157, 0.0049, 0.5904], ["O", 0.8276, 0.9451, 0.7889], ["Al", 0.6251, 0.1124, 0.9204], ["O", 0.8651, 0.4829, 0.8011], ["O", 0.1888, 0.9726, 0.8735], ["O", 0.19, 0.5241, 0.96], ["O", 0.619, 0.8415, 0.8304], ["O", 0.4672, 0.4677, 0.6494], ["O", 0.8743, 0.226, 0.8135], ["O", 0.592, 0.5307, 0.5717], ["O", 0.2253, 0.743, 0.913], ["Ti", 0.7138, 0.5373, 0.606], ["O", 0.8115, 0.0084, 0.5383], ["O", 0.9074, 0.0249, 0.6712], ["Ti", 0.0999, 0.7622, 0.5424], ["O", 0.8762, 0.3668, 0.466], ["O", 0.197, 0.8499, 0.789], ["O", 0.985, 0.7648, 0.9475], ["O", 0.2238, 0.8277, 0.5767], ["O", 0.5615, 0.9708, 0.4986], ["O", 0.9578, 0.7333, 0.8092], ["Ti", 0.1785, 0.472, 0.7568], ["O", 0.3381, 0.0233, 0.549], ["Al", 0.5769, 0.7328, 0.7903], ["O", 0.0215, 0.9866, 0.496], ["O", 0.0963, 0.6214, 0.5715], ["O", 0.9518, 0.805, 0.5467], ["O", 0.7429, 0.2219, 0.5803], ["O", 0.2472, 0.0049, 0.6473], ["O", 0.8639, 0.5691, 0.6979], ["O", 0.7502, 0.5211, 0.9442], ["O", 0.1298, 0.6193, 0.7631], ["Ti", 0.886, 0.9396, 0.721], ["O", 0.2845, 0.9592, 0.9578], ["Al", 0.5491, 0.4667, 0.6995], ["O", 0.5155, 0.1489, 0.5479], ["O", 0.8426, 0.4539, 0.5858], ["O", 0.7069, 0.7784, 0.559], ["Ti", 0.6786, 0.1257, 0.5409], ["Al", 0.9357, 0.5931, 0.8375], ["O", 0.6214, 0.6283, 0.0012], ["Al", 0.4861, 0.9757, 0.5485], ["O", 0.0003, 0.8388, 0.7301], ["O", 0.3715, 0.8627, 0.4648], ["O", 0.0613, 0.5757, 0.8685], ["Ti", 0.2737, 0.3272, 0.8386], ["Al", 0.107, 0.2681, 0.5674], ["O", 0.7369, 0.7152, 0.7767], ["Al", 0.7966, 0.2961, 0.8571], ["O", 0.3866, 0.9601, 0.8047], ["Al", 0.4231, 0.5569, 0.7826], ["Al", 0.3623, 0.1949, 0.5441], ["O", 0.094, 0.3746, 0.793], ["O", 0.9677, 0.2114, 0.5513], ["O", 0.5288, 0.8279, 0.7469], ["Ti", 0.8751, 0.3014, 0.5977], ["O", 0.2966, 0.2535, 0.6659], ["Al", 0.0757, 0.7633, 0.772], ["Ti", 0.7991, 0.8007, 0.8174], ["O", 0.6305, 0.6345, 0.4623], ["O", 0.4296, 0.3079, 0.8577], ["O", 0.3172, 0.4457, 0.7943], ["O", 0.0455, 0.3193, 0.6161], ["O", 0.6019, 0.6286, 0.6992], ["Al", 0.8118, 0.8502, 0.5278], ["O", 0.5445, 0.1794, 0.7897], ["Ti", 0.2039, 0.5069, 0.5727], ["Al", 0.9619, 0.0546, 0.5408], ["O", 0.1697, 0.7324, 0.4905], ["O", 0.7346, 0.7731, 0.9286], ["O", 0.4732, 0.4631, 0.492], ["Ti", 0.8602, 0.862, 0.9305], ["Ti", 0.216, 0.0233, 0.8024], ["O", 0.7051, 0.2021, 0.4912], ["O", 0.0041, 0.1493, 0.8957], ["Al", 0.496, 0.9361, 0.8459], ["O", 0.4094, 0.0829, 0.7112], ["O", 0.0449, 0.0387, 0.817], ["Ti", 0.6156, 0.8307, 0.601], ["O", 0.9089, 0.3231, 0.7316], ["Al", 0.3496, 0.7343, 0.5871], ["O", 0.539, 0.1904, 0.956], ["Al", 0.7027, 0.4767, 0.7925], ["Ti", 0.5588, 0.2286, 0.843], ["Ti", 0.1851, 0.5911, 0.9045], ["O", 0.9955, 0.3201, 0.9614], ["O", 0.9118, 0.922, 0.88], ["O", 0.5764, 0.567, 0.7963], ["O", 0.6491, 0.0572, 0.7147], ["O", 0.233, 0.1857, 0.5798], ["Ti", 0.809, 0.4177, 0.6981], ["O", 0.9252, 0.0958, 0.743], ["O", 0.3709, 0.3748, 0.9823], ["Al", 0.0408, 0.0139, 0.8723], ["O", 0.8484, 0.2824, 0.6574], ["Al", 0.6058, 0.9089, 0.7074], ["O", 0.322, 0.7885, 0.7182], ["O", 0.0958, 0.1917, 0.6844], ["O", 0.4405, 0.721, 0.9545], ["O", 0.5283, 0.3058, 0.7048], ["Al", 0.7146, 0.6311, 0.9057], ["O", 0.908, 0.3797, 0.8792], ["O", 0.1251, 0.1189, 0.9854], ["O", 0.6897, 0.4534, 0.6551], ["O", 0.1768, 0.3499, 0.884], ["O", 0.152, 0.3943, 0.539], ["O", 0.5685, 0.6252, 0.8877], ["O", 0.3673, 0.6923, 0.6394], ["O", 0.4119, 0.7067, 0.8002], ["Al", 0.4639, 0.4842, 0.5455], ["O", 0.689, 0.4353, 0.7379], ["O", 0.547, 0.8398, 0.6616], ["O", 0.4207, 0.5497, 0.7265], ["O", 0.0622, 0.0111, 0.5807], ["O", 0.3465, 0.5918, 0.5588], ["O", 0.8044, 0.6527, 0.8603], ["Al", 0.2744, 0.8904, 0.9082], ["O", 0.4139, 0.8533, 0.8836], ["O", 0.4061, 0.3504, 0.5703], ["Al", 0.9081, 0.0793, 0.7969], ["Ti", 0.0286, 0.3025, 0.9053], ["O", 0.7251, 0.0185, 0.9504], ["Ti", 0.7471, 0.6822, 0.6889], ["O", 0.5403, 0.0674, 0.8734], ["O", 0.2353, 0.4386, 0.6253], ["Ti", 0.2565, 0.1014, 0.6931], ["Ti", 0.4337, 0.7132, 0.6899], ["O", 0.3111, 0.2395, 0.4947], ["O", 0.3299, 0.5594, 0.8818], ["Ti", 0.9392, 0.1733, 0.6914], ["Al", 0.15, 0.3321, 0.6605], ["O", 0.2535, 0.1805, 0.8203], ["Ti", 0.4283, 0.6855, 0.8988], ["O", 0.7316, 0.6907, 0.631]]}, "definitions": "The barrier for holes is the channel's valence edge less the insulator's, and that for electrons is the insulator's conduction edge less the channel's. By our own rule, the glass's valence edge passes over one filled level for every 20 anions, which in oxides usually puts it 0.2 to 0.7 eV under the highest, and with nitrogen can put it further. Its conduction edge passes over up to as many empty levels that are spread over fewer than ten atoms.", "run_times": ["r²SCAN and HSE06 on the channel's crystal in our DFT code (8 atoms): 227 s on 16 vCPUs (AMD EPYC).", "melt, quench and vibrations of the glass with PET-MAD, 6 runs (110 atoms): 818 to 1,363 s each on 4 vCPUs (Intel Xeon).", "r²SCAN relaxation of the glass in our DFT code, 6 runs (110 atoms): 114 to 442 s each on 16 vCPUs (AMD EPYC, Intel Xeon).", "levels of the glass in our DFT code, once with HSE06 and twice with dielectric-dependent PBE0, 6 runs (110 atoms): 258 to 387 s each on 16 vCPUs (AMD EPYC, Intel Xeon).", "melt and quench of the insulator on the channel with PET-MAD, 10 runs (236 atoms): 584 to 3,032 s each on 16 vCPUs (AMD EPYC, Intel Xeon).", "r²SCAN relaxation of the stack in our DFT code, 10 runs (236 atoms): 158 to 423 s each on 16 vCPUs (AMD EPYC, Intel Xeon)."]}